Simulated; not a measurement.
{"formula": "Sc8As3PTe4", "space_group": "R-3m", "property": "optical response and colour of a metal", "method": {"name": "r²SCAN", "program": "dft", "known_error": "In our tests on 21 metals, its reflectance near 633 nm missed the measured one by 4 percentage points in the median, but by 19 to 28 in copper, TiN and AuAl₂, and in an earlier test by 38 in VN."}, "notes": ["The spectrum is that of independent particles, without local fields or spin–orbit coupling. The free electrons' damping isn't calculated, but taken as 0.1 eV. The transitions between bands are smeared by 0.1 eV, and their lifetimes, which would smooth peaks and dips, are left out.", "A reflectance is a flat surface's at normal incidence, and the colour is that of its mirror reflection in daylight. They and ε are means over polarisations. The film is free-standing and has that mean ε, and the sunlight is AM1.5G. The sphere is far smaller than the wavelength, and a value for a range is a mean over photon energy.", "The lowest plasmon is taken as the first energy at which ε₁ rises through zero with an ε₂ under 2, or under 5 if that zero is sharp. The strongest peak of energy loss can lie far higher. Over 8 eV ε₁ often grazes zero, so the plasmon can be many eV wide, and another zero could have counted. Its energy hasn't been tested against measurement."], "structure": {"cell": {"a": 7.924, "c": 20.021}, "sites": [["Sc", "6c", 0, 0, 0.2379], ["Sc", "18h", 0.1632, 0.8368, 0.5702], ["As", "9d", 0.5, 0, 0.5], ["P", "3b", 0, 0, 0.5], ["Te", "3a", 0, 0, 0], ["Te", "9e", 0.5, 0, 0]], "relaxed_in": "r²SCAN", "starting_structure": "a calculated one from the Alexandria database"}, "values": {"unscreened_plasma_energy_of_free_electrons_eV": 3.53, "least_unscreened_plasma_energy_over_polarisations_eV": 2.37, "polarisation_of_plasmon_and_onset": "across c", "lowest_plasmon_eV": 17.08, "interband_onset_eV": null, "reflectance_percent": {"450 nm": 32, "550 nm": 33, "633 nm": 33, "650 nm": 33}, "permittivity_at_633_nm": {"ε1": 6.4, "ε2": 8.6}, "interband_ε2": {"0.5 eV": 5.7, "0.75 eV": 3.0, "1 eV": 2.0, "1.25 eV": 4.9, "1.5 eV": 10, "2 eV": 8.3, "3 eV": 8.7, "5 eV": 9.3}, "colour_CIELAB": {"L*": 64, "a*": 1, "b*": 0, "C*": 1}, "sunlight_absorbed_by_an_opaque_piece_percent": 61, "daylight_through_a_10_nm_film_percent": 45, "width_of_hyperbolic_range_eV": 0.36, "absorption_of_a_small_sphere_in_water_um2_per_um3": {"400 to 700 nm": 12, "700 to 1350 nm": 9.6}, "mean_interband_ε2_from_800_to_2500_nm": 4.7}, "ground_state": {"method": "r²SCAN", "program": "dft", "energy_above_hull_meV_per_atom": 38, "magnetic_order": "none"}, "notes_on_the_results": {"notes": ["The free electrons' plasma energy is 3.53 eV (4.0 across c and 2.4 along c). The plasmon is given for light polarised across c, where the crystal conducts best. That polarisation's ε₁ first rises through zero at 1.13 eV, but with an ε₂ of 4.0 that is too damped to count as a plasmon. With such a loss a zero counts only if its width is under a fifth of its energy, and this one's width is 0.27 eV, which depends on the assumed damping. The lowest zero that is sharp, or has little loss, is the plasmon at 17.08 eV.", "Up to 8 eV, the mean ε₂ of the transitions between bands has local peaks of 10 at 1.6 eV, 12 at 4.1 eV and 7.7 at 6.7 eV. For light polarised across c, the ε₂ of the transitions between bands is already over 1 at 0.3 eV, the lowest energy that is looked at, so no onset is given. A clear window, in which it stays under 1 just above the plasmon, is looked for only where the plasmon lies under 5 eV.", "At 633 nm, depending on the polarisation, it reflects 30% across c and 38% along c, a contrast of 8 points.", "Between 0.5 and 5 eV, a small sphere of it in water absorbs with its most prominent peak at 1.04 eV, where its cross-section for each volume is 21 μm² per μm³ and ε is −3.3 + 3.7i for the polarisation that absorbs most. By 5 eV that cross-section has risen further, to 51. The sphere's plasmon needs ε₁ near −3.5 and a small ε₂.", "From 0.67 eV to 1.03 eV the crystal is hyperbolic: ε₁ is negative for one polarisation and positive for another, and in both larger in size than ε₂. The loss matters least at 0.75 eV, where ε is −20 + 7.7i across c and 6.3 + 2.3i along c. Its lower end is set by the positive ε₁, and just beyond it ε is 2.7 + 3.0i along c. Its upper end is set by the negative ε₁, and just beyond it ε is −3.3 + 3.7i across c."]}, "run_times": {"this_property": ["r²SCAN single point with independent-particle optics (16 atoms, 6×6×6 k-mesh, 244 bands, k·p interpolation between the k-points): 1.9 min on 4 vCPUs (AMD EPYC)."]}}